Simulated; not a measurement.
{"series": "On surfaces of HfF₄, a metal atom takes 4 acac in exchange for the surface's halide", "what_changes": "the face or the site", "about": "These values are gathered from the members' own records, and the series may have further members that aren't given here. A pair of members is compared in the methods that have both. The methods disagree on it if two put it in opposite orders, each by more than any stated margin, and it's otherwise too close to tell if one is within that margin. Signs are counted likewise. A percentage is null where the mean size is within the margin. Agreement between methods doesn't show that they're right.", "quantities": [{"quantity": "the energy to take up the last ligand from its acid, in eV", "methods_and_checks": ["A model of a step in thermal atomic layer etching. Materials and reagents are varied systematically, so this pair needn't be a known or workable etch. Each value is the energy of its equation's right side less the left, so a large positive one is a very unfavourable step. What isn't in square brackets is a gas. Each gas is the one written molecule, though some would condense or form dimers, as those of Al and Ga do strongly. Plane-wave PAW DFT, with no zero-point terms. Learned potentials proposed the structures, r²SCAN+rVV10 converged them, and any other method is a single point on those. RPBE has no dispersion term, so can put a state that dispersion binds, as it does a large adsorbed molecule, far too high. This sort missed our check against the temperatures at which chlorosilanes and TiCl₄ begin to etch fluoride powders, which tests only an order. Over 17 cases, the energy of an atom's whole removal from one flat face in r²SCAN+rVV10 put 28 of 38 like pairs (74%) in the measured order, where the mark was 75% and chance gives 50%. Those cases rest on seven slabs, and no other ligand or sort of surface was tested. With two or more ligands on the atom, one search alone can miss a far lower form. "], "members": [{"member": "HfF₄(-111)", "note": "[Hf with 3 acac] + Hacac → [Hf with 4 acac] + HF. With 4 acac, 1 of the surface's own F has gone to a new site, and that state's energy includes this, on which the methods can differ much. acac is acetylacetonate. By a learned potential, the surface with 4 acac on its Hf atom and 4 F fewer is metastable by about 0.7 eV. This slab ends otherwise than ZrF₄'s of the same face, with two terminal F on the site for one, so their difference isn't the element's. Its own record lists a doubt.", "r²SCAN+rVV10": 0.54, "HSE06-D3(BJ)": 0.69, "RPBE": 2.16, "ωB97M-V": 0.35}, {"member": "HfF₄(100)", "note": "[Hf with 3 acac] + Hacac → [Hf with 4 acac] + HF. With 4 acac, the Hf atom has moved 2.8 Å from its site, and is already partly removed. acac is acetylacetonate. By a learned potential, the surface with 4 acac on its Hf atom and 4 F fewer is metastable by about 1.5 eV. Its own record lists a doubt.", "r²SCAN+rVV10": 0.9, "HSE06-D3(BJ)": 0.95, "rev-vdW-DF2": 0.74, "RPBE": 1.5, "ωB97M-V": 0.71}, {"member": "HfF₄(100) with one added HfF₄ unit", "note": "[Hf with 3 acac] + Hacac → [Hf with 4 acac] + HF. It starts from a rebuilt surface, 0.09 eV below the prepared one in r²SCAN+rVV10, in which the Hf atom has 6 F as neighbours. HSE06-D3(BJ), rev-vdW-DF2 and above all RPBE put the prepared surface below the rebuilt one, which shifts their values wherever only one side is rebuilt. With 4 acac, the Hf atom has moved 2.2 Å from its place in the rebuilt surface, and is already partly removed. acac is acetylacetonate. By a learned potential, the surface with 3 acac on its Hf atom and 3 F fewer is metastable by about 0.3 eV. Its own record lists a doubt.", "r²SCAN+rVV10": 0.46, "HSE06-D3(BJ)": 0.48, "rev-vdW-DF2": 0.5}, {"member": "amorphous HfF₄", "note": "[Hf with 3 acac] + Hacac → [Hf with 4 acac] + HF. With 3 acac, 2 of the surface's own F have gone to new sites, and that state's energy includes this, on which the methods can differ much. With 4 acac, the Hf atom has moved 3.8 Å from its site, and is already partly removed. acac is acetylacetonate. By a learned potential, the surface with 3 acac on its Hf atom and 3 F fewer is metastable by about 0.4 eV. Its own record lists a doubt.", "r²SCAN+rVV10": 0.77, "HSE06-D3(BJ)": 0.66, "rev-vdW-DF2": 0.64, "RPBE": 0.97, "ωB97M-V": 0.79}]}, {"quantity": "the energy for the atom to leave with its ligands, in eV", "methods_and_checks": ["A model of a step in thermal atomic layer etching. Materials and reagents are varied systematically, so this pair needn't be a known or workable etch. Each value is the energy of its equation's right side less the left, so a large positive one is a very unfavourable step. What isn't in square brackets is a gas. Each gas is the one written molecule, though some would condense or form dimers, as those of Al and Ga do strongly. Plane-wave PAW DFT, with no zero-point terms. Learned potentials proposed the structures, r²SCAN+rVV10 converged them, and any other method is a single point on those. RPBE has no dispersion term, so can put a state that dispersion binds, as it does a large adsorbed molecule, far too high. This sort missed our check against the temperatures at which chlorosilanes and TiCl₄ begin to etch fluoride powders, which tests only an order. Over 17 cases, the energy of an atom's whole removal from one flat face in r²SCAN+rVV10 put 28 of 38 like pairs (74%) in the measured order, where the mark was 75% and chance gives 50%. Those cases rest on seven slabs, and no other ligand or sort of surface was tested. With two or more ligands on the atom, one search alone can miss a far lower form. "], "members": [{"member": "HfF₄(-111)", "note": "[Hf with 4 acac] → [vacancy] + Hf(acac)₄. With 4 acac, 1 of the surface's own F has gone to a new site, and that state's energy includes this, on which the methods can differ much. By a learned potential, the surface with 4 acac on its Hf atom and 4 F fewer is metastable by about 0.7 eV. This slab ends otherwise than ZrF₄'s of the same face, with two terminal F on the site for one, so their difference isn't the element's. Its own record lists a doubt.", "r²SCAN+rVV10": 3.48, "HSE06-D3(BJ)": 3.11, "rev-vdW-DF2": 2.41, "RPBE": -2.06, "ωB97M-V": 3.52}, {"member": "HfF₄(100)", "note": "[Hf with 4 acac] → [vacancy] + Hf(acac)₄. With 4 acac, the Hf atom has moved 2.8 Å from its site, and is already partly removed. By a learned potential, the surface with 4 acac on its Hf atom and 4 F fewer is metastable by about 1.5 eV. Its own record lists a doubt.", "r²SCAN+rVV10": 4.19, "HSE06-D3(BJ)": 3.71, "rev-vdW-DF2": 3.04, "RPBE": -1.68, "ωB97M-V": 4.43}, {"member": "HfF₄(100) with one added HfF₄ unit", "note": "[Hf with 4 acac] → [vacancy] + Hf(acac)₄. It starts from a rebuilt surface, 0.09 eV below the prepared one in r²SCAN+rVV10, in which the Hf atom has 6 F as neighbours. HSE06-D3(BJ), rev-vdW-DF2 and above all RPBE put the prepared surface below the rebuilt one, which shifts their values wherever only one side is rebuilt. With 4 acac, the Hf atom has moved 2.2 Å from its place in the rebuilt surface, and is already partly removed. Its own record lists a doubt.", "r²SCAN+rVV10": 3.51, "HSE06-D3(BJ)": 3.26, "rev-vdW-DF2": 2.67, "ωB97M-V": 3.65}, {"member": "amorphous HfF₄", "note": "[Hf with 4 acac] → [vacancy] + Hf(acac)₄. With 4 acac, the Hf atom has moved 3.8 Å from its site, and is already partly removed. Its own record lists a doubt.", "r²SCAN+rVV10": 2.98, "HSE06-D3(BJ)": 2.92, "rev-vdW-DF2": 2.28, "ωB97M-V": 3.08}]}, {"quantity": "the energy of the whole removal from this site, in eV", "methods_and_checks": ["A model of a step in thermal atomic layer etching. Materials and reagents are varied systematically, so this pair needn't be a known or workable etch. Each value is the energy of its equation's right side less the left, so a large positive one is a very unfavourable step. What isn't in square brackets is a gas. Each gas is the one written molecule, though some would condense or form dimers, as those of Al and Ga do strongly. Plane-wave PAW DFT, with no zero-point terms. Learned potentials proposed the structures, r²SCAN+rVV10 converged them, and any other method is a single point on those. RPBE has no dispersion term, so can put a state that dispersion binds, as it does a large adsorbed molecule, far too high. This sort missed our check against the temperatures at which chlorosilanes and TiCl₄ begin to etch fluoride powders, which tests only an order. Over 17 cases, the energy of an atom's whole removal from one flat face in r²SCAN+rVV10 put 28 of 38 like pairs (74%) in the measured order, where the mark was 75% and chance gives 50%. Those cases rest on seven slabs, and no other ligand or sort of surface was tested. With two or more ligands on the atom, one search alone can miss a far lower form. "], "members": [{"member": "HfF₄(-111)", "note": "[surface] + 4 Hacac → [vacancy] + Hf(acac)₄ + 4 HF. This slab ends otherwise than ZrF₄'s of the same face, with two terminal F on the site for one, so their difference isn't the element's. Its own record lists a doubt.", "r²SCAN+rVV10": 2.92, "HSE06-D3(BJ)": 2.85, "rev-vdW-DF2": 2.7, "RPBE": 3.05, "ωB97M-V": 2.51}, {"member": "HfF₄(100)", "note": "[surface] + 4 Hacac → [vacancy] + Hf(acac)₄ + 4 HF. Its own record lists a doubt.", "r²SCAN+rVV10": 3.6, "HSE06-D3(BJ)": 3.29, "rev-vdW-DF2": 3.04, "RPBE": 2.69, "ωB97M-V": 3.24}, {"member": "HfF₄(100) with one added HfF₄ unit", "note": "[surface] + 4 Hacac → [vacancy] + Hf(acac)₄ + 4 HF. It starts from a rebuilt surface, 0.09 eV below the prepared one in r²SCAN+rVV10, in which the Hf atom has 6 F as neighbours. HSE06-D3(BJ), rev-vdW-DF2 and above all RPBE put the prepared surface below the rebuilt one, which shifts their values wherever only one side is rebuilt. Its own record lists a doubt.", "r²SCAN+rVV10": 2.17, "HSE06-D3(BJ)": 1.67, "rev-vdW-DF2": 1.62, "ωB97M-V": 1.82}, {"member": "amorphous HfF₄", "note": "[surface] + 4 Hacac → [vacancy] + Hf(acac)₄ + 4 HF. Its own record lists a doubt.", "r²SCAN+rVV10": 2.95, "HSE06-D3(BJ)": 2.78, "rev-vdW-DF2": 2.58, "RPBE": 2.6, "ωB97M-V": 2.61}]}, {"quantity": "the energy to take up the last ligand from another reagent, in eV", "methods_and_checks": ["A model of a step in thermal atomic layer etching. Materials and reagents are varied systematically, so this pair needn't be a known or workable etch. Each value is the energy of its equation's right side less the left, so a large positive one is a very unfavourable step. What isn't in square brackets is a gas. Each gas is the one written molecule, though some would condense or form dimers, as those of Al and Ga do strongly. Plane-wave PAW DFT, with no zero-point terms. Learned potentials proposed the structures, r²SCAN+rVV10 converged them, and any other method is a single point on those. RPBE has no dispersion term, so can put a state that dispersion binds, as it does a large adsorbed molecule, far too high. This sort missed our check against the temperatures at which chlorosilanes and TiCl₄ begin to etch fluoride powders, which tests only an order. Over 17 cases, the energy of an atom's whole removal from one flat face in r²SCAN+rVV10 put 28 of 38 like pairs (74%) in the measured order, where the mark was 75% and chance gives 50%. Those cases rest on seven slabs, and no other ligand or sort of surface was tested. With two or more ligands on the atom, one search alone can miss a far lower form. "], "members": [{"member": "HfF₄(-111)", "note": "[Hf with 3 acac] + Sn(acac)₂ → [Hf with 4 acac] + SnF(acac). With 4 acac, 1 of the surface's own F has gone to a new site, and that state's energy includes this, on which the methods can differ much. By a learned potential, the surface with 4 acac on its Hf atom and 4 F fewer is metastable by about 0.7 eV. This slab ends otherwise than ZrF₄'s of the same face, with two terminal F on the site for one, so their difference isn't the element's. Its own record lists a doubt.", "r²SCAN+rVV10": 0.31, "HSE06-D3(BJ)": 0.46, "rev-vdW-DF2": 0.49, "RPBE": 1.59, "ωB97M-V": 0.2}, {"member": "HfF₄(100)", "note": "[Hf with 3 acac] + Sn(acac)₂ → [Hf with 4 acac] + SnF(acac). With 4 acac, the Hf atom has moved 2.8 Å from its site, and is already partly removed. By a learned potential, the surface with 4 acac on its Hf atom and 4 F fewer is metastable by about 1.5 eV. Its own record lists a doubt.", "r²SCAN+rVV10": 0.68, "HSE06-D3(BJ)": 0.72, "rev-vdW-DF2": 0.48, "RPBE": 0.94, "ωB97M-V": 0.56}, {"member": "HfF₄(100) with one added HfF₄ unit", "note": "[Hf with 3 acac] + Sn(acac)₂ → [Hf with 4 acac] + SnF(acac). It starts from a rebuilt surface, 0.09 eV below the prepared one in r²SCAN+rVV10, in which the Hf atom has 6 F as neighbours. HSE06-D3(BJ), rev-vdW-DF2 and above all RPBE put the prepared surface below the rebuilt one, which shifts their values wherever only one side is rebuilt. With 4 acac, the Hf atom has moved 2.2 Å from its place in the rebuilt surface, and is already partly removed. By a learned potential, the surface with 3 acac on its Hf atom and 3 F fewer is metastable by about 0.3 eV. Its own record lists a doubt.", "r²SCAN+rVV10": 0.23, "HSE06-D3(BJ)": 0.25, "rev-vdW-DF2": 0.24, "ωB97M-V": 0.19}, {"member": "amorphous HfF₄", "note": "[Hf with 3 acac] + Sn(acac)₂ → [Hf with 4 acac] + SnF(acac). With 3 acac, 2 of the surface's own F have gone to new sites, and that state's energy includes this, on which the methods can differ much. With 4 acac, the Hf atom has moved 3.8 Å from its site, and is already partly removed. By a learned potential, the surface with 3 acac on its Hf atom and 3 F fewer is metastable by about 0.4 eV. Its own record lists a doubt.", "r²SCAN+rVV10": 0.54, "HSE06-D3(BJ)": 0.44, "rev-vdW-DF2": 0.37, "RPBE": 0.4, "ωB97M-V": 0.64}]}, {"quantity": "the energy of the whole removal from this site by that reagent, in eV", "methods_and_checks": ["A model of a step in thermal atomic layer etching. Materials and reagents are varied systematically, so this pair needn't be a known or workable etch. Each value is the energy of its equation's right side less the left, so a large positive one is a very unfavourable step. What isn't in square brackets is a gas. Each gas is the one written molecule, though some would condense or form dimers, as those of Al and Ga do strongly. Plane-wave PAW DFT, with no zero-point terms. Learned potentials proposed the structures, r²SCAN+rVV10 converged them, and any other method is a single point on those. RPBE has no dispersion term, so can put a state that dispersion binds, as it does a large adsorbed molecule, far too high. This sort missed our check against the temperatures at which chlorosilanes and TiCl₄ begin to etch fluoride powders, which tests only an order. Over 17 cases, the energy of an atom's whole removal from one flat face in r²SCAN+rVV10 put 28 of 38 like pairs (74%) in the measured order, where the mark was 75% and chance gives 50%. Those cases rest on seven slabs, and no other ligand or sort of surface was tested. With two or more ligands on the atom, one search alone can miss a far lower form. "], "members": [{"member": "HfF₄(-111)", "note": "[surface] + 4 Sn(acac)₂ → [vacancy] + Hf(acac)₄ + 4 SnF(acac). This slab ends otherwise than ZrF₄'s of the same face, with two terminal F on the site for one, so their difference isn't the element's. Its own record lists a doubt.", "r²SCAN+rVV10": 2.0, "HSE06-D3(BJ)": 1.94, "rev-vdW-DF2": 1.65, "RPBE": 0.78, "ωB97M-V": 1.92}, {"member": "HfF₄(100)", "note": "[surface] + 4 Sn(acac)₂ → [vacancy] + Hf(acac)₄ + 4 SnF(acac). Its own record lists a doubt.", "r²SCAN+rVV10": 2.69, "HSE06-D3(BJ)": 2.37, "rev-vdW-DF2": 1.99, "RPBE": 0.43, "ωB97M-V": 2.65}, {"member": "HfF₄(100) with one added HfF₄ unit", "note": "[surface] + 4 Sn(acac)₂ → [vacancy] + Hf(acac)₄ + 4 SnF(acac). It starts from a rebuilt surface, 0.09 eV below the prepared one in r²SCAN+rVV10, in which the Hf atom has 6 F as neighbours. HSE06-D3(BJ), rev-vdW-DF2 and above all RPBE put the prepared surface below the rebuilt one, which shifts their values wherever only one side is rebuilt. Its own record lists a doubt.", "r²SCAN+rVV10": 1.25, "ωB97M-V": 1.24}, {"member": "amorphous HfF₄", "note": "[surface] + 4 Sn(acac)₂ → [vacancy] + Hf(acac)₄ + 4 SnF(acac). Its own record lists a doubt.", "r²SCAN+rVV10": 2.04, "HSE06-D3(BJ)": 1.87, "ωB97M-V": 2.02}]}]}